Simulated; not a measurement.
{"formula": "LiNbO3", "space_group": "Pbcm", "property": "orbital make-up of the electronic states", "method": {"name": "r²SCAN, with Löwdin's projections of the states", "program": "our DFT code", "known_error": "In our tests on 61 crystals, our DFT code and VASP agreed within 0.05 eV on a centre and 1 point on a share nine times in ten, but another choice of orbitals often changes a share by 10 to 60% of itself, and typically moves a centre by 0.1 eV, or by 0.3 for an early metal's d and 0.7 for a metal's p."}, "notes": ["Our DFT code projects the states on free atoms' orbitals, made orthogonal by Löwdin's method, and our own script averages over energy, so counts and shares are approximate.", "A shell's centre is the mean energy of the middle 80% of its filled states, over all its element's atoms, and its marks are the means around their 10% and 90% points. Its count includes its share of the bonds, so a formally empty shell has one too.", "What a shell has below the lowest energy that is counted, as in the 2s bands of N, O and F, is left out, so its count can be short.", "Energies are from the valence-band top, and states are counted down to −12 eV. A shell may have gaps between its marks, so its centre is a mean and needn't be a level. Weight in a distant band can pull a mark far out, and the centre too.", "The shares of the highest filled and the lowest empty state are means over any states that are degenerate with them. Those within 0.3 eV can differ, since a flatter band nearby can outweigh that state.", "The rest of the states lies in shells that aren't named, such as most elements' outer s, or in no orbital, as between the atoms. Most metals' empty p shells aren't projected on, so their neighbours' counts and shares take in part of that weight.", "The remaining notes are on the crystal's structure and ground state.", "In a wide-gap oxide of Ti, V, Nb, Ta, Mo or W, the gap in r²SCAN is typically 0 to 15% below the measured edge of absorption, by our tests."], "values": {"filled_shells": {"Nb 4d": {"electrons_per_atom": 2.5, "centre_eV": -3.37, "lower_mark_eV": -4.6, "upper_mark_eV": -1.4}, "O 2p": {"electrons_per_atom": 4.9, "centre_eV": -1.91, "lower_mark_eV": -4.2, "upper_mark_eV": -0.3}}, "shares_within_0.3_eV_of_the_valence_band_top_percent": {"O 2p": 97, "Nb 4d": 1, "the rest": 2}, "shares_within_0.3_eV_of_the_conduction_band_bottom_percent": {"Nb 4d": 90, "O 2p": 8, "the rest": 2}, "shares_of_the_highest_filled_state_percent": {"O 2p": 97, "Nb 4d": 1, "the rest": 1}, "shares_of_the_lowest_empty_state_percent": {"Nb 4d": 95, "O 2p": 4, "the rest": 1}}, "structure": {"cell": {"a": 5.206, "b": 5.458, "c": 14.953}, "sites": [["Li", "4c", 0.2395, 0.25, 0], ["Li", "4d", 0.2452, 0.2324, 0.25], ["Nb", "8e", 0.2582, 0.7464, 0.1252], ["O", "4c", 0.8685, 0.25, 0], ["O", "4d", 0.3676, 0.8177, 0.25], ["O", "8e", 0.0651, 0.0317, 0.6556], ["O", "8e", 0.4321, 0.0877, 0.0949]], "relaxed_in": "r²SCAN", "starting_structure": "a calculated one from the Materials Project"}, "ground_state": {"method": "r²SCAN", "program": "our DFT code", "energy_above_hull_meV_per_atom": 29, "magnetic_order": "none"}, "notes_on_the_results": {"notes": ["The remaining notes are on the crystal's structure and ground state.", "The crystal lies 29 meV per atom above another structure of this formula, a measured one (COD 2101175) in space group R3c."]}, "run_times": {"this_property": ["Our DFT code, r²SCAN single point with density of states (40 atoms, 75 k-points, 440-point k-mesh for the density of states): 48 s on 16 vCPUs (AMD EPYC)."]}}